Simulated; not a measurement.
{"formula": "Mg3Rh3Ga", "space_group": "Cmmm", "property": "plasma frequency and Fermi velocity", "method": {"name": "r²SCAN", "program": "The DFT code and BoltzTraP2 26.3.1", "known_error": "In our tests on 28 metals, its plasma frequencies missed the measured ones by 13% in the median and were mostly too high, most of all in the magnets Fe and FeSn, at 1.7 and 2.6 times the measured."}, "notes": ["BoltzTraP2 interpolated the bands from 1064 irreducible k-points. The sums over the Fermi surface are at 300 K, without spin–orbit coupling. The plasma frequency is Drude's, unscreened. All electrons are taken to have one mean free path λ, which isn't calculated. Correlations that make electrons heavier are left out."], "values": {"plasma_frequency_eV": 4.58, "rms_fermi_velocity_1e5_m_per_s": 6.81, "resistivity_times_mean_free_path_1e-16_ohm_m2": 16.9, "lowest_plasma_frequency_eV": 4.4, "highest_plasma_frequency_eV": 4.92, "resistivity_times_mean_free_path_along_best_axis_1e-16_ohm_m2": 15.2, "resistivity_times_mean_free_path_along_worst_axis_1e-16_ohm_m2": 18.5}, "structure": {"cell": {"a": 8.358, "b": 8.914, "c": 6.096}, "sites": [["Mg", "4g", 0.2518, 0, 0], ["Mg", "4h", 0.2738, 0, 0.5], ["Mg", "4i", 0, 0.243, 0], ["Rh", "4k", 0, 0, 0.2588], ["Rh", "8m", 0.25, 0.25, 0.2612], ["Ga", "4j", 0, 0.2292, 0.5]], "relaxed_in": "r²SCAN", "starting_structure": "a calculated one from the Alexandria database"}, "ground_state": {"method": "r²SCAN", "program": "dft", "energy_above_hull_meV_per_atom": 28, "magnetic_order": "none"}, "notes_on_the_results": {"notes": ["The plasma frequency is 4.92 eV along a, 4.41 along c and 4.40 along b, with a root mean square of 4.58. On their own k-mesh, these sums have 0.28 states per eV and atom at the Fermi level.", "The resistivity times λ is 15.2 × 10⁻¹⁶ Ω m² along a, 17.3 along c and 18.5 along b, with a harmonic mean of 16.9."]}, "run_times": {"this_property": ["r²SCAN single point with band energies, 7 runs (14 atoms, 200 k-points): from 11 s (bands at 63 k-points) to 31 s (bands at 1,064 k-points) on 16 vCPUs (AMD EPYC), summing to 2.2 min.", "BoltzTraP2, band interpolation and Boltzmann transport, 4 runs (14 atoms, 6 bands): from 6 s (63 irreducible k-points) to 10 s (1,064 irreducible k-points) on 4 vCPUs (Intel Xeon), summing to 30 s.", "Together these used 37 vCPU-minutes."]}}